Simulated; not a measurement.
{"formula": "YRh2Si", "space_group": "P6_3/mmc", "property": "electric field gradients and quadrupole couplings", "method": {"name": "r²SCAN", "program": "dft", "known_error": "In our tests on 74 crystals, 83 quadrupole couplings of various elements lay typically 10% from the measured ones, and within 25% four times in five, though small ones can be far off."}, "notes": ["The gradients are for atoms at rest. Vzz is the tensor's principal value of largest size. A site's number counts its element's sites in the structure's order.", "The remaining notes are on the crystal's structure and ground state.", "A real form can lie above another if it is made at high pressure or temperature. DFT can also misrank two forms, as r²SCAN puts rutile above anatase, and hcp Co above bcc."], "caution": "Some of these results are doubtful; see the notes after them.", "structure": {"cell": {"a": 5.516, "c": 15.04}, "sites": [["Y", "2c", "1/3", "2/3", 0.25], ["Y", "4f", "1/3", "2/3", 0.0365], ["Rh", "12k", 0.1662, 0.3324, 0.6315], ["Si", "2a", 0, 0, 0], ["Si", "2b", 0, 0, 0.25], ["Si", "2d", "1/3", "2/3", 0.75]], "relaxed_in": "r²SCAN", "starting_structure": "a calculated one from the Materials Project"}, "values": {"sites": {"Y1": {"Vzz_1e21_V_per_m2": 7.99, "asymmetry": 0.0}, "Y2": {"Vzz_1e21_V_per_m2": 2.8, "asymmetry": 0.0}, "Rh": {"Vzz_1e21_V_per_m2": 6.03, "asymmetry": 0.8, "Vzz_axis": "along c"}, "Si1": {"Vzz_1e21_V_per_m2": -1.93, "asymmetry": 0.0}, "Si2": {"Vzz_1e21_V_per_m2": -2.5, "asymmetry": 0.0}, "Si3": {"Vzz_1e21_V_per_m2": -3.94, "asymmetry": 0.0}}}, "ground_state": {"method": "r²SCAN", "program": "dft", "energy_above_hull_meV_per_atom": 21, "magnetic_order": "none"}, "notes_on_the_results": {"notes": ["By Löwdin's projections, Rh's d orbitals hold 8.39 electrons, and dxy + dx²−y² − (dxz + dyz)/2 − dz² is −0.05, with z along the axis of Vzz. These counts move charge from anions to cations, so they compare only between sites with like neighbours, and to about 0.03 electron. A positive imbalance makes Vzz more positive, but uneven p orbitals, which aren't counted, often outweigh it.", "At Y1, Y2, Si1, Si2 and Si3, a coarser mesh of k-points may change the gradient by up to a quarter, or by 0.04 × 10²¹ V/m² where it is small.", "Where the asymmetry is near 1, Vzz's sign and axis say little.", "The remaining notes are on the crystal's structure and ground state.", "The crystal lies 21 meV per atom above another structure of this formula, one built by analogy with a form of CeRh₂Si, in space group Cmcm."]}, "run_times": {"this_property": ["r²SCAN single point with electric field gradients, 2 runs (24 atoms): 11 s (324 k-points) and 20 s (720 k-points) on 16 vCPUs (AMD EPYC).", "r²SCAN single point (24 atoms, 324 k-points): 19 s on 16 vCPUs (AMD EPYC).", "Together these used 13 vCPU-minutes."]}}